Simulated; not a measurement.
{"formula": "Cs2LiTlBr6", "space_group": "Fm-3m", "property": "Bader charges", "method": {"name": "r²SCAN+rVV10, with Bader's analysis of the density", "program": "our DFT code", "known_error": "In our tests on over 100 crystals, our DFT code's and VASP's mean charges of an element differed by 0.01 e in the median, and by about 0.3 e at most, in perchlorates, where our DFT code's match a calculation with all the electrons."}, "notes": ["A Bader charge is not an oxidation state: in a salt it's usually smaller, and in an alloy it also counts how the atoms share the space.", "Our own script averages the atoms' charges, and gives any maximum of the density on a bond between two like atoms of a non-metal or metalloid to those atoms.", "The values leave out spin–orbit coupling."], "caution": "The crystal's structure or ground state is in some doubt; see the notes after the results.", "structure": {"cell": {"a": 10.913}, "sites": [["Cs", "8c", 0.25, 0.25, 0.25], ["Li", "4a", 0, 0, 0], ["Tl", "4b", 0.5, 0.5, 0.5], ["Br", "24e", 0.2483, 0, 0]], "relaxed_in": "r²SCAN+rVV10", "starting_structure": "a calculated one from the Materials Project"}, "values": {"mean_charges_e": {"Cs": 0.86, "Li": 0.91, "Tl": 1.18, "Br": -0.64}, "mean_basin_volumes_Å3": {"Cs": 38.2, "Li": 3.9, "Tl": 18.9, "Br": 37.6}}, "ground_state": {"method": "r²SCAN+rVV10", "program": "our DFT code", "energy_above_hull_meV_per_atom": 5, "magnetic_order": "none"}, "notes_on_the_results": {"notes": ["The remaining notes are on the crystal's structure and ground state.", "At its size, the gap in r²SCAN+rVV10 is typically 20 to 40% too narrow, by our tests, and can be under half the real one."]}, "run_times": {"this_property": ["Our DFT code, r²SCAN+rVV10 single point with Bader charges (10 atoms, 5×5×5 k-mesh): 17 s on 4 vCPUs (Intel Xeon)."]}}